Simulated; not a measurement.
{"material": "amorphous SiO₂/largely crystalline HfO₂ with an oxide layer of Be, at 3.6×10¹⁴ cations/cm²", "family": "thinner and thicker dipole layers between amorphous silica and largely crystalline hafnia", "design": {"dopant": "Be", "codopant": null, "share": 50, "cations": 4}, "added_cations_1e14_per_cm2": {"Be": 3.63}, "method": "Learned potentials made this structure. NEP89 quenched the two films, and PET-MAD relaxed them, and then, with every mass set to 25 u, melted the middle of the stack at 5000 K, held it at 3200 K for 4.5 ps, cooled it to 1400 K in 9 ps and then to 100 K, and relaxed it. r²SCAN at 500 eV (PAW, Γ point, dipole correction) then relaxed it for up to 12 steps, towards 0.12 eV/Å. Atoms tagged 0 stayed where the potentials put them, and those tagged 2 moved as one body. The undoped stacks' and crystalline oxides' values were calculated beforehand in the DFT code, with the same PAW files. A threshold shift is the vacuum step of a blank, which is the same stack with a layer of HfO₂, less this stack's. The blank's layer has as many cations as this one. What HSE06 adds to the blank is taken from a blank with eight. No cell was tested for whether bonds still join the silica to the hafnia.", "check_against_measurements": "At this dose the method failed its check. With La, Al and Y, mean shifts from the blank were 0.165 V off, where predicting no shift gives 0.166, though the three came out in the measured order. From the stack with no layer, which wasn't the check's zero, they were 0.05 V off. The measured values were interpolated or scaled from other doses, and the other elements and quantities are unchecked at this one. No measured shift was compared for Be.", "limits": "There is no silicon channel, gate metal or fixed charge, and the layer was put at the interface by hand. The potentials have no explicit long-range electrostatics. PET-MAD's energies favour large dipoles more than r²SCAN's do, so it probably exaggerates differences between layers. The slab's free faces can set its gap. The melt's height is fixed by an assumed volume for each oxide, which the added thickness mostly repeats.", "note": "This is one small glass. Its step scatters from glass to glass by 0.6 to 1.2 V, depending on the layer, so only the mean of many is a prediction. A state's shares are as the DFT code divides it among the atoms, and another division would give other shares.", "zero_of_the_shifts": "The blank only adds HfO₂ to HfO₂, which should shift nothing, yet its vacuum step lies 0.21 ± 0.05 V from that of the stack with no layer, for an unknown cause. So the zero of these shifts is unsure by about that much, and those from the blank were mostly more negative than the measured ones.", "threshold_shift_of_all_cells_V": {"mean": 0.007, "standard_error": 0.064, "cells": 128, "mean_from_the_stack_with_no_layer": 0.22}, "r2SCAN": {"vacuum_step_hafnia_less_silica_eV": -0.618, "slab_gap_eV": 4.416, "highest_filled_state_shares": {"Si": 0.0, "O": 0.93, "Hf": 0.06, "Be": 0.0}, "lowest_empty_state_shares": {"Si": 0.0, "O": 0.4, "Hf": 0.6, "Be": 0.0}, "threshold_shift_V": -1.355, "largest_force_left_eV_per_angstrom": 0.095, "dopants": {"Be": {"effective_coordination_number": 2.83, "oxygen_bond_angstrom": 1.548, "share_of_its_oxygens_on_Si": 0.73, "share_of_its_oxygens_on_Hf": 0.55}}, "Si_O_Si_bridges": 41, "oxygens_on_one_Si": 14, "O_O_bonds": 0}, "structure_from_the_learned_potentials": {"cell_angstrom": [10.5, 10.5, 27.0], "elements": "Si O O O O O Si Si Si O O Si O O O O Si O Si O O Si Si O O O Si O O Si O O Si Si O Si O Si O O Si Si Si O O O O O Si O O O O O O O O O Si O O O Si O Si O Si O O O Si O Hf Hf Hf O O O O O O O O O O O O Hf Hf Hf O O Hf Hf Hf O Hf Hf O Hf Hf O O O O O Hf O O O Hf Hf O Hf O O O Hf O Hf O O O O O O O O Hf O O O O O O Hf Hf Hf O Hf O O O O O O O Be Be Be O Be", "tags": "11100010111010010101100000010100011110001100100101010010101101101001010122221122211221111112112221212121112211112111221221111222221221212221112211111111", "positions_angstrom": [[9.706, 6.297, 10.97], [9.107, 5.345, 9.811], [4.114, 10.101, 9.739], [1.648, 9.165, 5.569], [3.771, 7.743, 5.191], [7.476, 1.032, 5.832], [1.755, 1.555, 14.69], [8.667, 5.42, 8.245], [5.848, 3.816, 12.887], [9.067, 1.385, 11.967], [5.614, 3.588, 11.29], [5.131, 8.196, 5.978], [9.427, 9.354, 12.742], [7.151, 5.95, 8.125], [3.136, 3.356, 7.134], [4.693, 8.842, 12.176], [9.757, 3.975, 6.223], [0.451, 5.821, 11.803], [4.71, 3.02, 7.106], [3.455, 2.284, 10.574], [1.976, 4.174, 9.398], [0.182, 9.459, 6.185], [2.316, 7.725, 5.887], [6.136, 0.165, 7.854], [9.752, 8.157, 5.848], [8.655, 4.036, 7.411], [6.038, 0.501, 6.295], [9.967, 7.883, 10.382], [9.465, 2.635, 5.418], [2.202, 3.311, 10.779], [4.958, 1.707, 6.168], [1.26, 6.576, 5.468], [10.224, 6.617, 6.033], [4.635, 8.773, 10.579], [0.87, 1.216, 13.353], [5.036, 2.489, 10.245], [3.651, 8.238, 15.8], [5.891, 5.716, 7.136], [1.317, 1.88, 8.436], [0.708, 3.971, 6.94], [5.705, 10.434, 9.375], [2.963, 4.303, 13.555], [0.189, 0.71, 8.595], [9.818, 6.382, 7.604], [5.206, 10.179, 14.419], [0.458, 9.828, 7.761], [9.933, 0.17, 5.469], [6.021, 1.199, 10.337], [9.016, 1.282, 6.186], [9.938, 3.413, 13.298], [6.062, 6.858, 5.962], [0.022, 0.018, 10.016], [9.345, 1.273, 7.806], [4.539, 5.926, 8.028], [3.771, 7.554, 9.916], [2.402, 7.455, 7.498], [6.561, 7.891, 13.76], [9.585, 5.311, 5.295], [10.449, 2.152, 12.406], [2.631, 4.255, 11.981], [4.741, 8.423, 7.549], [8.253, 7.415, 15.92], [8.544, 0.169, 12.932], [5.104, 2.772, 8.651], [5.879, 9.259, 13.265], [5.697, 9.625, 5.472], [1.774, 3.389, 8.005], [0.797, 2.588, 11.104], [5.662, 4.224, 6.537], [2.492, 2.982, 14.345], [3.788, 7.325, 8.304], [6.201, 8.991, 10.012], [4.385, 4.528, 21.369], [7.885, 9.78, 21.387], [6.135, 1.864, 20.272], [7.885, 0.748, 19.995], [2.511, 9.876, 18.007], [9.612, 7.295, 18.157], [6.136, 8.486, 21.756], [4.386, 3.275, 19.784], [7.889, 8.53, 19.802], [1.132, 4.94, 16.517], [2.64, 0.312, 15.058], [6.133, 5.675, 21.802], [6.132, 0.429, 21.808], [6.198, 2.103, 18.127], [6.18, 4.755, 17.888], [2.624, 6.449, 16.03], [4.199, 8.769, 17.726], [8.219, 3.245, 14.276], [6.105, 7.877, 18.06], [4.385, 0.748, 19.987], [7.977, 6.52, 14.046], [0.808, 3.285, 17.607], [4.384, 9.782, 21.384], [0.884, 0.749, 19.988], [0.885, 4.529, 21.374], [7.7, 3.649, 17.767], [4.387, 8.528, 19.801], [5.992, 1.09, 15.888], [7.883, 4.528, 21.373], [9.536, 4.56, 17.805], [2.635, 0.432, 21.805], [9.64, 2.0, 18.092], [7.015, 10.234, 12.61], [0.847, 7.522, 16.153], [2.636, 7.118, 20.281], [9.631, 3.236, 21.748], [0.622, 1.913, 15.918], [4.738, 10.398, 16.789], [4.522, 3.549, 17.617], [1.025, 8.705, 17.769], [9.638, 8.488, 21.758], [9.865, 6.067, 16.438], [7.826, 2.391, 16.116], [9.988, 6.252, 14.249], [7.886, 6.003, 19.989], [9.634, 1.866, 20.276], [2.155, 5.649, 14.054], [9.636, 7.119, 20.282], [2.637, 5.677, 21.802], [7.508, 10.316, 16.735], [9.862, 9.747, 17.369], [3.836, 5.12, 16.642], [2.63, 2.636, 18.078], [2.636, 3.236, 21.74], [0.88, 3.276, 19.79], [9.636, 0.431, 21.809], [2.635, 1.865, 20.271], [7.884, 3.276, 19.787], [8.549, 6.9, 11.998], [9.635, 5.676, 21.802], [0.886, 6.001, 19.988], [2.648, 7.253, 18.104], [0.885, 8.527, 19.8], [7.931, 8.515, 17.568], [0.885, 9.783, 21.383], [6.136, 7.119, 20.281], [6.134, 3.234, 21.741], [9.287, 0.859, 16.442], [4.836, 2.606, 15.932], [7.167, 4.781, 13.147], [4.386, 6.001, 19.984], [2.635, 8.489, 21.754], [8.689, 0.885, 14.408], [8.253, 4.861, 15.484], [6.426, 2.489, 13.652], [3.842, 9.872, 15.339], [0.661, 5.871, 13.337], [9.145, 8.318, 11.758], [4.575, 4.492, 13.607], [0.002, 9.081, 9.695]]}, "structure_after_r2SCAN": {"cell_angstrom": [10.5, 10.5, 27.0], "elements": "Si O O O O O Si Si Si O O Si O O O O Si O Si O O Si Si O O O Si O O Si O O Si Si O Si O Si O O Si Si Si O O O O O Si O O O O O O O O O Si O O O Si O Si O Si O O O Si O Hf Hf Hf O O O O O O O O O O O O Hf Hf Hf O O Hf Hf Hf O Hf Hf O Hf Hf O O O O O Hf O O O Hf Hf O Hf O O O Hf O Hf O O O O O O O O Hf O O O O O O Hf Hf Hf O Hf O O O O O O O Be Be Be O Be", "tags": "11100010111010010101100000010100011110001100100101010010101101101001010122221122211221111112112221212121112211112111221221111222221221212221112211111111", "positions_angstrom": [[9.511, 6.3, 11.038], [9.051, 5.349, 9.82], [4.035, 10.115, 9.662], [1.648, 9.165, 5.569], [3.771, 7.743, 5.191], [7.476, 1.032, 5.832], [1.455, 1.563, 14.687], [8.667, 5.42, 8.245], [5.576, 3.832, 12.907], [8.866, 1.313, 11.876], [5.4, 3.629, 11.297], [5.131, 8.196, 5.978], [9.099, 9.324, 12.775], [7.151, 5.95, 8.125], [3.136, 3.356, 7.134], [4.474, 8.916, 12.156], [9.757, 3.975, 6.223], [0.257, 5.862, 11.878], [4.71, 3.02, 7.106], [3.31, 2.285, 10.534], [1.898, 4.188, 9.398], [0.182, 9.459, 6.185], [2.316, 7.725, 5.887], [6.136, 0.165, 7.854], [9.752, 8.157, 5.848], [8.655, 4.036, 7.411], [6.038, 0.501, 6.295], [9.716, 7.917, 10.513], [9.465, 2.635, 5.418], [2.035, 3.292, 10.772], [4.958, 1.707, 6.168], [1.26, 6.576, 5.468], [10.224, 6.617, 6.033], [4.529, 8.818, 10.565], [0.622, 1.238, 13.312], [4.902, 2.502, 10.242], [3.344, 8.238, 15.792], [5.891, 5.716, 7.136], [1.317, 1.88, 8.436], [0.708, 3.971, 6.94], [5.637, 10.462, 9.366], [2.687, 4.301, 13.585], [0.189, 0.71, 8.595], [9.818, 6.382, 7.604], [4.914, 10.187, 14.449], [0.458, 9.828, 7.761], [9.933, 0.17, 5.469], [5.893, 1.218, 10.358], [9.016, 1.282, 6.186], [9.609, 3.397, 13.2], [6.062, 6.858, 5.962], [0.039, 0.099, 10.06], [9.345, 1.273, 7.806], [4.539, 5.926, 8.028], [3.735, 7.559, 9.908], [2.402, 7.455, 7.498], [6.325, 7.936, 13.735], [9.585, 5.311, 5.295], [10.201, 2.15, 12.34], [2.399, 4.216, 12.006], [4.741, 8.423, 7.549], [7.928, 7.387, 15.951], [8.286, 0.193, 12.918], [5.104, 2.772, 8.651], [5.622, 9.312, 13.289], [5.697, 9.625, 5.472], [1.774, 3.389, 8.005], [0.599, 2.603, 11.063], [5.662, 4.224, 6.537], [2.182, 3.001, 14.38], [3.788, 7.325, 8.304], [6.116, 9.035, 10.056], [4.049, 4.512, 21.37], [7.549, 9.765, 21.388], [5.799, 1.848, 20.274], [7.549, 0.733, 19.996], [2.183, 9.854, 18.017], [9.29, 7.296, 18.166], [5.801, 8.471, 21.758], [4.05, 3.26, 19.785], [7.553, 8.514, 19.803], [0.824, 4.929, 16.54], [2.345, 0.322, 15.047], [5.797, 5.66, 21.803], [5.796, 0.414, 21.81], [5.868, 2.07, 18.096], [5.877, 4.726, 17.88], [2.316, 6.457, 16.054], [3.874, 8.747, 17.734], [7.944, 3.23, 14.278], [5.783, 7.874, 18.057], [4.049, 0.732, 19.988], [7.687, 6.512, 14.088], [0.484, 3.271, 17.611], [4.048, 9.767, 21.385], [0.549, 0.734, 19.989], [0.549, 4.514, 21.376], [7.403, 3.63, 17.767], [4.051, 8.512, 19.802], [5.653, 1.105, 15.978], [7.548, 4.512, 21.374], [9.226, 4.554, 17.848], [2.299, 0.417, 21.806], [9.304, 1.986, 18.078], [6.737, 10.316, 12.644], [0.531, 7.514, 16.163], [2.301, 7.102, 20.283], [9.296, 3.22, 21.749], [0.306, 1.906, 15.896], [4.398, 10.386, 16.816], [4.197, 3.556, 17.614], [0.689, 8.702, 17.781], [9.302, 8.473, 21.759], [9.562, 6.055, 16.476], [7.513, 2.37, 16.108], [9.693, 6.262, 14.274], [7.55, 5.988, 19.99], [9.298, 1.851, 20.278], [1.878, 5.647, 14.079], [9.3, 7.104, 20.284], [2.301, 5.661, 21.803], [7.206, 10.29, 16.686], [9.54, 9.745, 17.364], [3.539, 5.131, 16.64], [2.301, 2.646, 18.074], [2.3, 3.221, 21.741], [0.544, 3.26, 19.792], [9.3, 0.416, 21.81], [2.299, 1.85, 20.272], [7.548, 3.261, 19.788], [8.27, 6.818, 12.013], [9.299, 5.661, 21.804], [0.551, 5.985, 19.989], [2.322, 7.234, 18.104], [0.549, 8.511, 19.802], [7.61, 8.512, 17.572], [0.549, 9.767, 21.384], [5.8, 7.103, 20.282], [5.798, 3.219, 21.743], [8.972, 0.85, 16.428], [4.492, 2.617, 15.927], [6.868, 4.802, 13.201], [4.05, 5.986, 19.985], [2.299, 8.473, 21.756], [8.472, 0.95, 14.362], [8.001, 4.827, 15.508], [6.157, 2.494, 13.636], [3.542, 9.879, 15.356], [0.403, 5.906, 13.405], [8.777, 8.263, 11.826], [4.298, 4.486, 13.634], [-0.128, 9.167, 10.126]]}, "run_times": ["melt and quench of 2 cells with the learned potential PET-MAD, 64 runs (152 atoms): 2,042 to 4,110 s each on 4 vCPUs (AMD EPYC, Intel Xeon).", "r²SCAN relaxation, 128 runs (152 atoms): 95 to 919 s each on 16 vCPUs (AMD EPYC, Intel Xeon).", "HSE06 single point, 4 runs (152 atoms): 384 to 696 s each on 16 vCPUs (AMD EPYC, Intel Xeon)."]}